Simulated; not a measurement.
{"formula": "CeCu2Ge2", "space_group": "I4/mmm", "property": "surface energy and work function", "of": {"face": "(1 0 1)", "terminations": ["Cu, with Ge at 0.48 Å beneath it as cut", "Ce, with Cu at 0.96 Å beneath it as cut"]}, "method": {"name": "r²SCAN on a slab", "program": "dft", "known_error": "In our r²SCAN tests on four faces of Fe and Ni, work functions were 0.25 to 1.0 eV too low, and Fe's mean surface energy matched measurement; other magnets' are untested."}, "notes": ["Its f electrons can settle in other orbitals than the crystal's, which isn't checked directly. In our tests that moved a metal's surface energy by about 0.1 J/m², and made an oxide's far too high.", "The surface stress is rough: in our test on one face of a metal, it went from 0.8 to 1.9 N/m with the mesh and the thickness.", "The moments are sizes, for each element's outermost atoms, however deep those lie. Each is within a sphere whose radius is about 0.4 of its atom's shortest bond, so a change in that bond at the face changes the value by that alone.", "The cut breaks 17.5 Ce–Cu (3.29 Å), 17.5 Ce–Ge (3.19 Å), 8.8 Cu–Cu (2.93 Å) and 8.8 Cu–Ge (2.44 Å) bonds per nm², for the two new faces together.", "The slab's two sides differ, so its energy and stress are their means, and any pair of numbers is in the order of the terminations.", "The slab is bare and stoichiometric. A learned potential (PET-OMat) chose its cut and starting positions, from which r²SCAN relaxed it, with its middle held. A reconstruction may have been missed, and no other thickness was tried.", "The remaining notes are on the crystal's structure and ground state.", "r²SCAN leaves the 4f electron of trivalent Ce at the Fermi level, which can make an insulator a metal. A partly filled 4f shell has several states in r²SCAN, and a calculation can end in one that is up to 0.1 eV per atom above the lowest.", "r²SCAN can give a metal moments that are too large, or that the real one lacks, and can choose the wrong order."], "caution": "Some of these results are doubtful; see the notes after them.", "values": {"mean_surface_energy_J_per_m2": 1.48, "work_function_eV": [4.73, 2.22], "mean_tensile_surface_stress_averaged_over_directions_N_per_m": 0.7, "outer_atoms_move_out_from_slab_middle_A": [{"Cu": -0.4}, {"Ce": -0.2}], "moment_within_spheres_of_topmost_atoms_μB": [{"Ce": 0.87}, {"Ce": 1.12}], "their_moment_within_spheres_in_the_crystal_μB": [{"Ce": 0.89}, {"Ce": 0.89}]}, "structure": {"cell": {"a": 4.145, "c": 10.219}, "sites": [["Ce", "2a", 0, 0, 0], ["Cu", "4d", 0, 0.5, 0.25], ["Ge", "4e", 0, 0, 0.3769]], "relaxed_in": "r²SCAN", "starting_structure": "a calculated one from the Materials Project", "slab": {"atoms": 20, "thickness_A": 15.4, "surface_cell": {"a": 4.14, "b": 5.89, "gamma": 110.6}}}, "ground_state": {"method": "r²SCAN", "program": "dft", "energy_above_hull_meV_per_atom": 0, "magnetic_order": "antiferromagnetic"}, "notes_on_the_results": {"notes": ["Those differ slightly, which adds to the error of any difference between the runs, and can by itself fail a check.", "The slab was started in the crystal's magnetic order, and no other was tried, but the spins of some Ce atoms near a face turned over.", "Another cut of this face gives 1.38 J/m².", "The remaining notes are on the crystal's structure and ground state.", "Learned potentials relaxed some other structures of this formula and put them higher, and DFT didn't calculate them, so one may still be lower."]}, "run_times": {"this_property": ["The learned potential PET-OMat, first guess at the structure, which DFT may not use (10 atoms): 10 s on 4 vCPUs (AMD EPYC).", "The learned potential PET-OMat, screening and relaxations of candidate slabs, 3 runs (at most 96 atoms): from 38 s (1 face) to 4.0 min (12 faces) on 16 vCPUs, summing to 5.8 min.", "r²SCAN relaxation in a fixed cell, 2 runs (spin-polarised, cell with vacuum, 5 steps): 2.4 min (20 atoms, 45 k-points) and 4.2 min (40 atoms, 35 k-points) on 16 vCPUs (AMD EPYC).", "r²SCAN single point, 6 runs (spin-polarised): from 1.9 min (10 atoms, 1,274 k-points) to 6.4 min (40 atoms, 70 k-points, cell with vacuum) on 16 vCPUs, summing to 18 min.", "r²SCAN relaxation in a fixed cell, with its SCF unconverged, 2 runs (20 atoms, spin-polarised, cell with vacuum): 8.9 min (45 k-points) and 14 min (81 k-points) on 16 vCPUs (AMD EPYC).", "r²SCAN relaxation in a fixed cell, 2 runs (20 atoms, spin-polarised, cell with vacuum): 20 min (45 k-points, 4 steps) and 50 min (81 k-points, 5 steps) on 32 vCPUs (AMD EPYC).", "r²SCAN single point, with its SCF unconverged, 2 runs (20 atoms, spin-polarised, cell with vacuum): 18 min (98 k-points) and 24 min (196 k-points) on 16 vCPUs (AMD EPYC).", "r²SCAN single point, 2 runs (20 atoms, spin-polarised, cell with vacuum): 21 min (98 k-points) and 47 min (196 k-points) on 32 vCPUs.", "Together these used 99 vCPU-hours.", "These runs were for 4 cuts of its faces together."]}}